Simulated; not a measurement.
{"formula": "TlAgSbTe3", "space_group": "P2_1/m", "property": "electric field gradients and quadrupole couplings", "method": {"name": "r²SCAN+rVV10", "program": "dft", "known_error": "In our tests on 74 crystals, 83 quadrupole couplings of various elements lay typically 10% from the measured ones, and within 25% four times in five, though small ones can be far off."}, "notes": ["The gradients are for atoms at rest. Vzz is the tensor's principal value of largest size. A coupling is the size of eQVzz/h, for the isotope's tabulated quadrupole moment Q (Stone, IAEA, INDC(NDS)-0833, 2021). A site's number counts its element's sites in the structure's order.", "Spin–orbit coupling is left out, which can move the gradients at and beside Tl, Sb and Te. In our tests it moved some heavy elements' by next to nothing, and Bi's in Bi₂Se₃ by over half.", "We haven't compared a gradient at Tl with measurement, so the known error doesn't cover it."], "caution": "Some of these results are doubtful; see the notes after them.", "structure": {"cell": {"a": 9.246, "b": 4.249, "c": 9.822, "beta": 104.06}, "sites": [["Tl", "2e", 0.191, 0.25, 0.2591], ["Ag", "2e", 0.0665, 0.25, 0.5858], ["Sb", "2e", 0.6701, 0.25, 0.1362], ["Te", "2e", 0.1068, 0.25, 0.8834], ["Te", "2e", 0.5537, 0.25, 0.8271], ["Te", "2e", 0.7496, 0.25, 0.4603]], "relaxed_in": "r²SCAN+rVV10", "starting_structure": "a calculated one from the Alexandria database"}, "values": {"sites": {"Tl": {"Vzz_1e21_V_per_m2": 2.4, "asymmetry": 0.28}, "Ag": {"Vzz_1e21_V_per_m2": 1.4, "asymmetry": 0.72}, "Sb": {"Vzz_1e21_V_per_m2": 1.8, "asymmetry": 0.54, "Vzz_axis": "at 64° to its shortest bond (to Te)", "isotope": "121Sb", "quadrupole_coupling_size_MHz": 23.7, "highest_NQR_line_MHz": 6.76}, "Te1": {"Vzz_1e21_V_per_m2": -26.4, "asymmetry": 0.01}, "Te2": {"Vzz_1e21_V_per_m2": 6.88, "asymmetry": 0.18}, "Te3": {"Vzz_1e21_V_per_m2": -13.2, "asymmetry": 0.3}}}, "ground_state": {"method": "r²SCAN+rVV10", "program": "dft", "energy_above_hull_meV_per_atom": 44, "magnetic_order": "none"}, "notes_on_the_results": {"notes": ["By Löwdin's projections, Sb's p orbital along the axis of Vzz holds 0.90 electrons, and the two across it 0.93 each on average. These counts move charge from anions to cations, so they compare only between sites with like neighbours, and to about 0.03 electron. In our tests an imbalance of under 0.2 electron followed the gradient poorly.", "At Tl, Ag, Te1, Te2 and Te3, a coarser mesh of k-points may change the gradient by up to a quarter, or by 0.04 × 10²¹ V/m² where it is small."]}, "run_times": {"this_property": ["r²SCAN+rVV10 single point with electric field gradients, 2 runs (12 atoms): 18 s (240 k-points) and 34 s (528 k-points) on 16 vCPUs (Intel Xeon).", "r²SCAN+rVV10 single point (12 atoms, 240 k-points): 36 s on 16 vCPUs (Intel Xeon).", "Together these used 23 vCPU-minutes."]}}